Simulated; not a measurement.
{"material": "amorphous P₀.₇Si₀.₃O₂.₃₅ on 4H-SiC", "family": "amorphous insulators on GaN and silicon carbide", "design": {"channel": "4H-SiC", "host": "P", "guest": "Si", "share": 0.3, "nitrogen": 0}, "what": "one cell of amorphous P₀.₇Si₀.₃O₂.₃₅", "formula": "O80P24Si10", "method": "Quenched from the melt with the learned potential PET-MAD, which also gave the vibrations, and relaxed with its cell in r²SCAN (our DFT code). The gap with vibrations is from one snapshot, so its difference from the gap at rest is noisy. A gap is at Γ. It passes over one filled level for every 20 anions, and up to as many empty ones that are spread over fewer than ten atoms. The optical permittivity is from r²SCAN in VASP.", "check_against_measurements": {"summary": "Barriers for holes were compared with 18 photoemission values from three groups, mostly of simple oxides on GaN. A change of insulator within one group's values was 0.63 eV off, against 1.03 eV for predicting no change, but among the metal oxides alone it was hardly better than predicting no change. Barriers for electrons failed the same check (1.6 eV off, no better than no change), and oxynitrides, the interface's own dipole and the other properties are unchecked.", "properties": {"barrier for holes": {"bar": "missed, with an error in a change of 0.63 eV, where 0.5 was allowed and predicting no change gives 1.03", "least_change_taken_as_resolved": "0.65 eV"}}, "failed": {"barrier for electrons": "an error in a change of 1.63 eV, against a bar of 0.50 and 1.60 for predicting no change"}}, "known_limit": "Against 12 measured cases on GaN and SiC, ten of this method's conduction edges were within about 0.8 eV, as often high as low. MgO's was about 3 eV too low, and that of an oxide of Al and Ti 1.5 eV too high. So a change in the barrier for electrons between insulators was no better than predicting none.", "caveats": ["By our own rule, a cell is partly crystallised if its cations' strongest Bragg peak is over half a perfect crystal's. Glassy ones have 0.15 to 0.4 of it, and some lie between.", "The hybrid's gaps of these glasses can miss those of real films by about 2 eV either way. Silica's is 9.9 eV against a measured 8.9 (Afanas'ev and Stesmans, 2000), and MgO's barriers on GaN are 2.3 eV for holes and 0.1 for electrons, against a measured 1.2 and 2.8 (Supardan and colleagues, 2019)."], "quench_ps": 13.8, "partly_crystallised": false, "density_g_cm3": 1.917, "optical_permittivity_zz": 1.964, "gap_ev": {"r2scan": 5.752, "hse06": 6.861, "dielectric_dependent_pbe0": 10.416, "dielectric_dependent_pbe0_with_vibrations": 10.245}, "cations": {"P": {"anions_around": 4.0, "median_bond_angstrom": 1.58}, "Si": {"anions_around": 4.2, "median_bond_angstrom": 1.635}}, "largest_force_left_ev_angstrom": 0.043, "structure_from_learned_potential": {"lattice_angstrom": [[12.777, 0.0, 0.0], [0.0, 12.777, 0.0], [0.0, 0.0, 12.777]], "sites_fractional": [["O", 0.1122, 0.3486, 0.8139], ["O", 0.3617, 0.618, 0.3953], ["O", 0.1476, 0.8507, 0.941], ["P", 0.4033, 0.0458, 0.4751], ["O", 0.7, 0.6542, 0.3678], ["O", 0.7595, 0.5206, 0.2307], ["P", 0.7731, 0.5545, 0.3379], ["O", 0.0621, 0.7892, 0.5592], ["O", 0.958, 0.909, 0.8994], ["O", 0.8193, 0.8093, 0.794], ["O", 0.4131, 0.453, 0.2972], ["O", 0.5809, 0.5478, 0.8395], ["O", 0.7933, 0.3083, 0.541], ["O", 0.0812, 0.5273, 0.9037], ["O", 0.5179, 0.3385, 0.4692], ["Si", 0.782, 0.4407, 0.5519], ["P", 0.6109, 0.7089, 0.3017], ["O", 0.0469, 0.7776, 0.765], ["O", 0.2726, 0.8814, 0.6579], ["Si", 0.6767, 0.9648, 0.7576], ["O", 0.9596, 0.5375, 0.067], ["P", 0.2329, 0.2431, 0.2362], ["P", 0.1714, 0.906, 0.0458], ["P", 0.9357, 0.4159, 0.0738], ["O", 0.0214, 0.4351, 0.3656], ["O", 0.447, 0.0234, 0.8341], ["O", 0.3419, 0.1464, 0.0682], ["O", 0.2445, 0.6832, 0.2338], ["P", 0.4793, 0.901, 0.8387], ["O", 0.1668, 0.8232, 0.1338], ["O", 0.471, 0.152, 0.4755], ["O", 0.8854, 0.5959, 0.3675], ["P", 0.6067, 0.2941, 0.8604], ["O", 0.6625, 0.2014, 0.43], ["O", 0.3165, 0.2439, 0.3127], ["O", 0.297, 0.0568, 0.4409], ["Si", 0.0364, 0.8087, 0.8868], ["O", 0.7974, 0.4573, 0.6825], ["P", 0.5048, 0.1177, 0.7761], ["O", 0.4502, 0.4547, 0.6188], ["O", 0.5801, 0.4044, 0.1561], ["P", 0.1408, 0.7043, 0.1729], ["O", 0.7743, 0.5281, 0.8596], ["O", 0.6666, 0.5193, 0.0146], ["O", 0.9828, 0.3803, 0.183], ["Si", 0.9691, 0.529, 0.4372], ["P", 0.3818, 0.8879, 0.6296], ["P", 0.7344, 0.2054, 0.5419], ["P", 0.5593, 0.23, 0.4913], ["O", 0.6193, 0.2255, 0.5989], ["O", 0.9983, 0.7108, 0.9561], ["O", 0.2774, 0.964, 0.0505], ["Si", 0.4575, 0.843, 0.4166], ["O", 0.4768, 0.97, 0.4108], ["P", 0.1329, 0.6914, 0.5281], ["Si", 0.8806, 0.925, 0.8014], ["O", 0.8716, 0.7722, 0.6146], ["O", 0.1475, 0.4904, 0.2208], ["O", 0.6028, 0.0626, 0.7226], ["O", 0.4651, 0.8649, 0.718], ["O", 0.9504, 0.9346, 0.6942], ["O", 0.7872, 0.1092, 0.569], ["O", 0.6386, 0.7639, 0.2072], ["O", 0.192, 0.1321, 0.199], ["P", 0.8588, 0.5126, 0.7691], ["P", 0.5335, 0.4492, 0.5422], ["O", 0.6241, 0.3269, 0.9778], ["O", 0.4858, 0.4642, 0.9882], ["O", 0.7464, 0.4751, 0.4266], ["O", 0.551, 0.1817, 0.8726], ["O", 0.9073, 0.4743, 0.5309], ["O", 0.0562, 0.6112, 0.4757], ["O", 0.602, 0.9046, 0.844], ["P", 0.59, 0.4268, 0.0476], ["O", 0.3332, 0.3152, 0.9458], ["Si", 0.2872, 0.711, 0.3505], ["O", 0.4223, 0.841, 0.9145], ["O", 0.0426, 0.702, 0.2297], ["O", 0.2521, 0.307, 0.1298], ["O", 0.5631, 0.7794, 0.3928], ["O", 0.1818, 0.1798, 0.9959], ["O", 0.1992, 0.6491, 0.6096], ["O", 0.7845, 0.0068, 0.8103], ["O", 0.5222, 0.6219, 0.2821], ["Si", 0.0457, 0.6029, 0.9994], ["O", 0.6993, 0.2895, 0.7954], ["O", 0.7034, 0.6843, 0.6772], ["P", 0.0424, 0.4127, 0.8751], ["O", 0.7063, 0.8842, 0.6614], ["Si", 0.2196, 0.0853, 0.0796], ["O", 0.5151, 0.3677, 0.8207], ["O", 0.363, 0.8121, 0.3401], ["O", 0.4197, 0.0031, 0.5913], ["O", 0.6463, 0.4457, 0.5788], ["O", 0.4235, 0.8174, 0.5381], ["P", 0.4772, 0.4798, 0.864], ["P", 0.6772, 0.5856, 0.9092], ["Si", 0.9873, 0.8159, 0.658], ["P", 0.2855, 0.2462, 0.0228], ["O", 0.0165, 0.3675, 0.99], ["P", 0.0775, 0.4098, 0.2598], ["O", 0.9194, 0.6057, 0.7437], ["O", 0.928, 0.4248, 0.8254], ["O", 0.3818, 0.5225, 0.8259], ["O", 0.8293, 0.3818, 0.0582], ["O", 0.1479, 0.6393, 0.0693], ["O", 0.6845, 0.697, 0.9238], ["O", 0.4412, 0.1796, 0.7055], ["P", 0.4507, 0.545, 0.3497], ["O", 0.1267, 0.2982, 0.2795], ["O", 0.1924, 0.7372, 0.4291], ["P", 0.77, 0.776, 0.6848], ["O", 0.5268, 0.5298, 0.4483], ["O", 0.104, 0.0027, 0.0693]]}, "structure_after_r2scan": {"lattice_angstrom": [[12.45, 0.693, 0.077], [0.693, 12.286, -0.658], [0.077, -0.658, 13.122]], "sites_fractional": [["O", 0.1154, 0.2901, 0.802], ["O", 0.3574, 0.6151, 0.3713], ["O", 0.1428, 0.8184, 0.9402], ["P", 0.3695, 0.0989, 0.4763], ["O", 0.7089, 0.6906, 0.364], ["O", 0.7955, 0.5147, 0.2592], ["P", 0.7875, 0.5765, 0.3596], ["O", 0.0689, 0.7852, 0.5706], ["O", 0.9402, 0.8912, 0.9109], ["O", 0.8078, 0.7921, 0.7959], ["O", 0.4612, 0.4256, 0.3364], ["O", 0.5691, 0.5947, 0.9007], ["O", 0.7968, 0.3158, 0.4955], ["O", 0.0857, 0.4841, 0.8982], ["O", 0.4808, 0.3737, 0.5418], ["Si", 0.7873, 0.4484, 0.5491], ["P", 0.6042, 0.7085, 0.298], ["O", 0.0468, 0.7505, 0.7669], ["O", 0.236, 0.9365, 0.635], ["Si", 0.656, 0.9618, 0.7547], ["O", 0.9594, 0.5166, 0.0596], ["P", 0.2685, 0.2171, 0.2312], ["P", 0.1599, 0.8821, 0.0452], ["P", 0.9537, 0.3913, 0.0746], ["O", 0.0265, 0.4311, 0.3579], ["O", 0.4202, 0.0754, 0.8026], ["O", 0.3641, 0.0918, 0.0487], ["O", 0.2344, 0.6837, 0.2169], ["P", 0.4382, 0.9451, 0.8094], ["O", 0.1187, 0.8149, 0.1274], ["O", 0.4644, 0.1776, 0.4796], ["O", 0.8961, 0.6183, 0.3996], ["P", 0.6231, 0.301, 0.8615], ["O", 0.6203, 0.2675, 0.4075], ["O", 0.3613, 0.2061, 0.2962], ["O", 0.2604, 0.1482, 0.4676], ["Si", 0.0288, 0.7826, 0.8887], ["O", 0.8151, 0.4273, 0.6742], ["P", 0.5003, 0.1517, 0.7583], ["O", 0.4763, 0.5421, 0.6763], ["O", 0.6202, 0.4015, 0.166], ["P", 0.122, 0.6922, 0.1661], ["O", 0.7486, 0.5024, 0.846], ["O", 0.6933, 0.5136, 0.0283], ["O", 0.0255, 0.3664, 0.1705], ["Si", 0.9813, 0.5278, 0.4486], ["P", 0.349, 0.9306, 0.6079], ["P", 0.7294, 0.2213, 0.4711], ["P", 0.5421, 0.2634, 0.502], ["O", 0.6401, 0.2216, 0.5682], ["O", 0.9925, 0.6865, 0.9501], ["O", 0.276, 0.9112, 0.0639], ["Si", 0.4224, 0.8698, 0.3975], ["O", 0.4183, 0.0023, 0.3947], ["P", 0.1506, 0.687, 0.5196], ["Si", 0.8605, 0.9114, 0.8176], ["O", 0.8811, 0.7443, 0.6214], ["O", 0.169, 0.4884, 0.2396], ["O", 0.5936, 0.0662, 0.7052], ["O", 0.4337, 0.8975, 0.6916], ["O", 0.9338, 0.9218, 0.7157], ["O", 0.7828, 0.1148, 0.4332], ["O", 0.6148, 0.7267, 0.1918], ["O", 0.2199, 0.1078, 0.1926], ["P", 0.8553, 0.4835, 0.7732], ["P", 0.5308, 0.4922, 0.5832], ["O", 0.6483, 0.3203, 0.9787], ["O", 0.5037, 0.4742, 0.023], ["O", 0.7423, 0.5212, 0.4497], ["O", 0.5524, 0.2002, 0.8604], ["O", 0.9162, 0.4731, 0.5307], ["O", 0.0802, 0.5898, 0.4952], ["O", 0.5627, 0.9203, 0.8267], ["P", 0.6194, 0.4254, 0.0616], ["O", 0.355, 0.2716, 0.9479], ["Si", 0.2731, 0.71, 0.3332], ["O", 0.3631, 0.9072, 0.8776], ["O", 0.0248, 0.6896, 0.2261], ["O", 0.2868, 0.2768, 0.1309], ["O", 0.5404, 0.8068, 0.3689], ["O", 0.1974, 0.1571, 0.999], ["O", 0.247, 0.6588, 0.5762], ["O", 0.7541, 0.9994, 0.8256], ["O", 0.5448, 0.603, 0.3121], ["Si", 0.0429, 0.5751, 0.992], ["O", 0.714, 0.2774, 0.7905], ["O", 0.7132, 0.6585, 0.6654], ["P", 0.0455, 0.3674, 0.8689], ["O", 0.7002, 0.8669, 0.6626], ["Si", 0.2355, 0.0526, 0.071], ["O", 0.5382, 0.4019, 0.841], ["O", 0.3316, 0.8201, 0.3276], ["O", 0.3918, 0.0433, 0.5804], ["O", 0.6505, 0.4532, 0.5825], ["O", 0.3945, 0.8484, 0.515], ["P", 0.483, 0.5088, 0.9101], ["P", 0.6922, 0.5866, 0.9349], ["Si", 0.9883, 0.8003, 0.6683], ["P", 0.3092, 0.2063, 0.019], ["O", 0.0271, 0.3297, 0.9805], ["P", 0.1016, 0.4043, 0.2613], ["O", 0.9127, 0.5795, 0.7692], ["O", 0.9241, 0.3907, 0.8305], ["O", 0.3733, 0.5486, 0.8908], ["O", 0.8488, 0.3532, 0.0785], ["O", 0.1415, 0.6125, 0.0653], ["O", 0.7353, 0.6898, 0.9571], ["O", 0.4549, 0.2314, 0.6925], ["P", 0.4664, 0.5392, 0.3729], ["O", 0.1645, 0.291, 0.2837], ["O", 0.1706, 0.7292, 0.4118], ["P", 0.7719, 0.7539, 0.6844], ["O", 0.5045, 0.5612, 0.4879], ["O", 0.106, 0.0003, 0.0556]]}, "run_times": ["r²SCAN and HSE06 on the channel's crystal in our DFT code (8 atoms): 8 s on 16 vCPUs (Intel Xeon).", "melt, quench and vibrations of the glass with PET-MAD, 6 runs (114 atoms): 2,326 to 2,442 s each on 4 vCPUs (AMD EPYC).", "r²SCAN relaxation of the glass in our DFT code, 5 runs (114 atoms): 423 to 877 s each on 16 vCPUs (AMD EPYC, Intel Xeon).", "levels of the glass in our DFT code, once with HSE06 and twice with dielectric-dependent PBE0, 5 runs (114 atoms): 280 to 1,039 s each on 16 vCPUs (AMD EPYC, Intel Xeon).", "r²SCAN relaxation of the glass in our DFT code, with no result: 3,830 s on 16 vCPUs (AMD EPYC).", "melt and quench of the insulator on the channel with PET-MAD, 10 runs (284 atoms): 1,264 to 2,350 s each on 16 vCPUs (AMD EPYC, Intel Xeon).", "r²SCAN relaxation of the stack in our DFT code, 10 runs (380 atoms): 287 to 740 s each on 16 vCPUs (AMD EPYC, Intel Xeon)."]}